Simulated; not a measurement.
{"formula": "Ti5Pd4Pt", "space_group": "P4/mmm", "property": "magnetic moments under pressure", "method": {"name": "r²SCAN, from cells of slightly less and more volume with the shape and atoms relaxed, at 0 K", "program": "dft", "known_error": "In our tests of r²SCAN on three strongly magnetic metals, the net moment's fall with pressure was within 12% of the measured one in two of them, but three times too small in YFe₂, and in 29 crystals whose d ln m/d ln V was 1 or more, another meta-GGA found no magnetic order in half, and typically differed by a factor of two in the rest."}, "notes": ["The values leave out spin–orbit coupling.", "The remaining notes are on the crystal's structure and ground state.", "r²SCAN can give a metal moments that are too large, or that the real one lacks, and can choose the wrong order."], "caution": "The crystal's structure or ground state is in some doubt; see the notes after the results.", "structure": {"cell": {"a": 2.828, "c": 19.285}, "sites": [["Ti", "1a", 0, 0, 0], ["Ti", "2g", 0, 0, 0.1998], ["Ti", "2g", 0, 0, 0.4006], ["Pd", "2h", 0.5, 0.5, 0.1002], ["Pd", "2h", 0.5, 0.5, 0.2995], ["Pt", "1d", 0.5, 0.5, 0.5]], "relaxed_in": "r²SCAN", "starting_structure": "a calculated one from the Alexandria database"}, "values": {"log_moment_slope_with_log_volume": 0.94, "hydrostatic_bulk_modulus_GPa": 172}, "ground_state": {"method": "r²SCAN", "program": "dft", "energy_above_hull_meV_per_atom": 32, "magnetic_order": "antiferromagnetic", "kind_of_order_is_decided_in_this_method": false}, "notes_on_the_results": {"notes": ["With 2% less and more volume (steps of 0.02 in ln V), and the shape and atoms relaxed, in the same magnetic order, the pressure changes by +3.61 and −3.28 GPa, which is a bulk modulus of 172 GPa. Each 1% of volume changes a by 0.37% and c by 0.27%.", "The integral of the spin density's size, which is 0.41 μB per atom, changes by −1.82% when squeezed and by +1.95% when stretched, so d ln m/d ln V is 0.94.", "The remaining notes are on the crystal's structure and ground state.", "The magnetic order is undecided, since the lowest states are too close to rank with confidence."]}, "run_times": {"this_property": ["r²SCAN relaxation in a fixed cell, 7 runs (20 atoms, 324 k-points, spin-polarised): from 41 s (1 step) to 87 s (2 steps) on 16 vCPUs (Intel Xeon), summing to 8.1 min."]}}